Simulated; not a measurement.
{"formula": "Tl2Cu2Hf3Se8", "space_group": "C2/m", "property": "surface energy and band edges", "of": {"face": "(2 0 -1)", "termination": "Tl, with Se at 1.06 Å beneath it as cut"}, "method": {"name": "r²SCAN+rVV10 on a slab, with HSE06 for the band edges that are marked so", "program": "dft", "known_error": "In our tests on ten faces, ionisation energies were on average 0.4 eV off in HSE06 and 0.8 in r²SCAN, and up to 1.1 and 1.7 too low (MgO), and seven faces' affinities 0.3 and 0.4 eV off on average, and up to 0.9 and 1.2; the surface energy is untested."}, "notes": ["The slab is bare and stoichiometric. A learned potential (PET-OMat) chose its cut and starting positions, from which r²SCAN+rVV10 relaxed it, with its middle held. A reconstruction may have been missed.", "The remaining notes are on the crystal's structure and ground state.", "r²SCAN+rVV10 puts Cu's and Ag's filled d levels too high, so such a compound's gap is typically 0.6 to 1.1 eV too narrow, and can close."], "values": {"surface_energy_J_per_m2": 0.34, "ionisation_energy_eV": 4.54, "electron_affinity_eV": 3.76, "ionisation_energy_hse06_eV": 4.83, "electron_affinity_hse06_eV": 3.54, "gap_at_face_eV": 0.79, "tensile_surface_stress_averaged_over_directions_N_per_m": -0.1, "outer_atoms_move_out_from_slab_middle_A": {"Tl": -0.39}}, "structure": {"cell": {"a": 14.462, "b": 3.8, "c": 14.325, "beta": 113.88}, "sites": [["Tl", "4i", 0.1676, 0, 0.8009], ["Cu", "4i", 0.4586, 0, 0.8025], ["Hf", "2a", 0, 0, 0], ["Hf", "4i", 0.1562, 0, 0.3802], ["Se", "4i", 0.1448, 0, 0.1901], ["Se", "4i", 0.2003, 0, 0.5807], ["Se", "4i", 0.3906, 0, 0.041], ["Se", "4i", 0.4814, 0, 0.6452]], "relaxed_in": "r²SCAN+rVV10", "starting_structure": "a calculated one from the Materials Project", "slab": {"atoms": 45, "thickness_A": 21.6, "surface_cell": {"a": 3.8, "b": 13.31, "gamma": 81.8}}}, "ground_state": {"method": "r²SCAN+rVV10", "program": "dft", "energy_above_hull_meV_per_atom": 0, "magnetic_order": "none"}, "notes_on_the_results": {"notes": ["The cut breaks 16.0 Tl–Se (3.31 to 3.32 Å) bonds per nm², besides 8.0 Tl–Cu (3.58 Å) contacts, for the two new faces together.", "The values leave out spin–orbit coupling, which takes the crystal's gap from 0.79 to 0.75 eV, and can move both band edges.", "Another cut of this face gives 0.29 J/m²."]}, "run_times": {"this_property": ["The learned potential PET-OMat, first guess at the structure, which DFT may not use (15 atoms): 8 s on 4 vCPUs (AMD EPYC).", "The learned potential PET-OMat, screening and relaxations of candidate slabs, 3 runs (at most 128 atoms): from 32 s (1 face) to 3.6 min (14 faces) on 16 vCPUs, summing to 5.5 min.", "r²SCAN+rVV10 relaxation in a fixed cell, 2 runs (30 atoms, 12 k-points, cell with vacuum): 3.5 min (9 steps) and 8.8 min (7 steps) on 4 vCPUs.", "r²SCAN+rVV10 relaxation in a fixed cell, 6 runs (cell with vacuum): from 14 s (15 atoms, 18 k-points, 5 steps) to 68 s (45 atoms, 12 k-points, 4 steps) on 16 vCPUs, summing to 5.2 min.", "r²SCAN+rVV10 single point, 4 runs: from 19 s (15 atoms, 15 k-points, cell with vacuum) to 2.7 min (30 atoms, 24 k-points, cell with vacuum) on 4 vCPUs, summing to 7.0 min.", "r²SCAN+rVV10 single point, 11 runs: from 13 s (15 atoms, 32 k-points, cell with vacuum) to 75 s (45 atoms, 16 k-points, cell with vacuum) on 16 vCPUs, summing to 6.4 min.", "r²SCAN+rVV10 single point with band energies, 4 runs (cell with vacuum): from 61 s (30 atoms, 32 k-points, bands at 32 k-points) to 2.1 min (45 atoms, 24 k-points, bands at 24 k-points) on 16 vCPUs (AMD EPYC), summing to 6.4 min.", "r²SCAN+rVV10 single point with band energies, 2 runs (15 atoms, bands at 1 k-point): 20 s (48 k-points) and 23 s (64 k-points) on 4 vCPUs (AMD EPYC).", "HSE06 single point with band energies (15 atoms, 48 k-points, bands at 5 k-points): 80 s on 16 vCPUs (AMD EPYC).", "HSE06 single point, 4 runs (cell with vacuum): from 31 s (15 atoms, 15 k-points) to 2.6 min (30 atoms, 10 k-points) on 16 vCPUs (AMD EPYC), summing to 8.0 min.", "Together these used 10 vCPU-hours.", "These runs were for 4 cuts of its faces together."]}}